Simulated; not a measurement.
{"formula": "PdCd2Ga", "space_group": "P6_3/mmc", "property": "relaxed structure and formation energy", "method": {"name": "r²SCAN", "program": "dft", "known_error": "On alloys and other crystals with few anions or none in our tests, it missed measured formation enthalpies by 0.05 eV per atom and volumes by 1.5% on average. Its competing phases and elements may have used any of our builds. Put on one zero, their energies agreed within 0.13 meV per atom in nine of ten, but about one magnetic run in fifty ended in another state."}, "notes": ["A learned potential took the relaxation's first steps, and DFT finished it. No distortion of lower symmetry was looked for, except any that an order of spins or orbitals brings, so the crystal may be unstable against one.", "The hull is built from a list of measured and predicted phases of these elements, in the same method. Most of those were relaxed by a learned potential and then loosely by DFT, which in a few left the potential's cell as it was.", "In our tests the cohesive energies of 22 transition metals missed by 0.4 eV per atom on average, and a compound carries its elements' errors in proportion.", "The states at the Fermi level are averaged over about 0.1 eV.", "The formation energy is relative to fcc Pd (ferromagnetic in r²SCAN, unlike the real metal; the moments lower that metal by about 10 meV per Pd atom), hcp Cd and α-Ga.", "Our list of phases has no other structure of this formula, so none was compared."], "structure": {"cell": {"a": 4.401, "c": 8.81}, "sites": [["Pd", "2c", "1/3", "2/3", 0.25], ["Cd", "4f", "1/3", "2/3", 0.5777], ["Ga", "2b", 0, 0, 0.25]], "relaxed_in": "r²SCAN", "before_relaxation": {"source": "a calculated one from the Alexandria database", "space_group": "P6_3/mmc", "cell": {"a": 4.463, "c": 8.87}, "sites": [["Pd", "2c", "1/3", "2/3", 0.25], ["Cd", "4f", "1/3", "2/3", 0.5774], ["Ga", "2b", 0, 0, 0.25]]}}, "values": {"formation_energy_eV_per_atom": -0.327, "energy_above_hull_meV_per_atom": 2, "cohesive_energy_eV_per_atom": 2.6, "band_gap_eV": 0.0, "states_at_fermi_level_per_eV_per_atom": 0.23, "unenhanced_sommerfeld_coefficient_mJ_per_K2_per_mol_of_atoms": 0.53, "density_g_per_cm3": 9.01, "volume_Å3_per_atom": 18.47, "magnetic_order": "none", "dimensions_of_bonding": 3, "is_polar": false, "nearest_neighbours_Å": {"Pd–Ga": 2.54, "Cd–Cd": 2.89}, "neighbours": {"Pd": "3 Ga at 2.54 Å and 8 Cd (2 at 2.89 and 6 at 2.96 Å)", "Cd": "4 Cd (3 at 2.89 and 1 at 3.04 Å), 4 Pd (1 at 2.89 and 3 at 2.96 Å) and 3 Ga at 2.96 Å", "Ga": "3 Pd at 2.54 Å and 6 Cd at 2.96 Å"}, "lowest_mixture_of_other_formulas": [{"formula": "Pd2Cd3Ga", "space_group": "Fd-3m", "share_of_atoms": 0.375, "formation_energy_eV_per_atom": -0.43, "structure_is_by_analogy": true}, {"formula": "Pd2Ga3", "space_group": "P-3m1", "share_of_atoms": 0.312, "formation_energy_eV_per_atom": -0.538, "structure_is_by_analogy": true}, {"formula": "Cd", "share_of_atoms": 0.312}], "energy_above_that_mixture_meV_per_atom": 2}, "notes_on_the_results": {"notes": ["The relaxed crystal is itself among the listed phases, one from Alexandria.", "No lower state came from starting with parallel spins."]}, "run_times": {"relaxation_and_ground_state": ["The learned potential PET-MAD, first guess at the structure, which DFT may not use (8 atoms): 13 s on 4 vCPUs (Intel Xeon).", "r²SCAN single point, 5 runs (8 atoms): from 6 s (75 k-points, spin-polarised) to 17 s (256 k-points, spin-polarised, light settings) on 4 vCPUs (Intel Xeon), summing to 54 s.", "r²SCAN relaxation (8 atoms, 405 k-points, 5 steps): 3 s on one H100 GPU.", "r²SCAN relaxation (8 atoms, 726 k-points, 4 steps): 13 s on 16 vCPUs (AMD EPYC).", "r²SCAN single point with band energies (8 atoms, 405 k-points, bands at 147 k-points): 16 s on 4 vCPUs (AMD EPYC).", "Together these used 9.0 vCPU-minutes and 3 s of an H100."]}}